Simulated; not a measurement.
{"formula": "TlAc2CoO6", "space_group": "P4mm", "property": "relaxed structure and formation energy", "method": {"name": "r²SCAN+U (U = 2.3 eV on Co)", "program": "our DFT code", "known_error": "On oxides and halides with a U in our tests, it missed measured formation enthalpies by 0.03 eV per atom and volumes by 1% on average."}, "notes": ["A learned potential took the relaxation's first steps, and DFT finished it. No distortion of lower symmetry was looked for, except any that an order of spins or orbitals brings, so the crystal may be unstable against one.", "The values with spin–orbit coupling rest on a further run, with no atom moved and the spins started along c. All the others leave it out. In our tests on six compounds, our DFT code and VASP differed by 0.01 eV per atom on average in the coupling's effect on the formation energy.", "The hull is built from a list of measured and predicted phases of these elements, in the same method. Most of those were relaxed by a learned potential and then loosely by DFT, which in a few left the potential's cell as it was.", "The energies of the metals with a U, and of O₂, F₂ and Cl₂, each have a shift that is fitted to measured formation enthalpies.", "A label such as O1 counts that element's sites, in the structure's order.", "The formation energy is relative to hcp Tl, Co's fitted energy, fcc Ac and O₂'s fitted energy.", "Our list of phases has no other structure of this formula, so none was compared.", "Actinium has no stable isotope, so this crystal is radioactive.", "Its gap is called direct or indirect in the zone of the magnetic cell, which is twice as large as the crystal's primitive cell and folds its bands.", "In our tests on oxides, the gap in r²SCAN with a U missed measured ones by 0.5 eV on average, and was about as often too wide as too narrow.", "r²SCAN+U can choose the wrong magnetic order, or give one to a crystal that really has none."], "caution": "Some of these results are doubtful; see the notes after them.", "structure": {"cell": {"a": 5.626, "c": 4.879}, "sites": [["Tl", "1a", 0, 0, 0], ["Co", "1b", 0.5, 0.5, -0.0004], ["Ac", "2c", 0.5, 0, 0.4486], ["O", "1a", 0, 0, 0.5624], ["O", "1b", 0.5, 0.5, 0.633], ["O", "4d", 0.2647, 0.2647, 0.1392]], "relaxed_in": "r²SCAN+U (U = 2.3 eV on Co)", "before_relaxation": {"source": "a calculated one from the Alexandria database", "space_group": "P4mm", "cell": {"a": 5.643, "c": 5.067}, "sites": [["Tl", "1a", 0, 0, 0], ["Co", "1b", 0.5, 0.5, 0.0079], ["Ac", "2c", 0.5, 0, 0.4459], ["O", "1a", 0, 0, 0.5762], ["O", "1b", 0.5, 0.5, 0.6541], ["O", "4d", 0.2646, 0.2646, 0.1548]]}}, "values": {"formation_energy_eV_per_atom": -2.304, "energy_above_hull_meV_per_atom": 126, "band_gap_eV": 1.58, "gap_is_direct": false, "least_direct_gap_eV": 1.63, "density_g_per_cm3": 8.75, "volume_Å3_per_atom": 15.44, "magnetic_order": "antiferromagnetic", "kind_of_order_is_decided_in_this_method": false, "net_moment_μB_per_formula_unit": 0.0, "formation_energy_with_spin_orbit_eV_per_atom": -2.294, "band_gap_with_spin_orbit_eV": 1.58, "dimensions_of_bonding": 3, "is_polar": true, "nearest_neighbours_Å": {"Co–O": 1.79, "Tl–O": 2.14, "Ac–O": 2.5}, "neighbours": {"Tl": "6 O (1 at 2.14, 4 at 2.21 and 1 at 2.74 Å) [TlO₅ square pyramid]", "Co": "5 O (1 at 1.79 and 4 at 1.99 Å) [CoO₅ square pyramid]", "Ac": "8 O (4 at 2.50, 2 at 2.87 and 2 at 2.95 Å)", "O1": "2 Tl at 2.14 and 2.74 Å and 4 Ac at 2.87 Å", "O2": "1 Co at 1.79 Å and 4 Ac at 2.95 Å", "O3": "1 Co at 1.99 Å, 1 Tl at 2.21 Å (Co–O–Tl 142°) and 2 Ac at 2.50 Å"}, "shortest_distances_of_other_pairs_Å": {"Tl–Ac": 3.56, "Co–Ac": 3.57, "Tl–Co": 3.98, "Ac–Ac": 3.98}, "lowest_mixture_of_other_formulas": [{"formula": "AcCoO3", "space_group": "C2/c", "share_of_atoms": 0.5, "formation_energy_eV_per_atom": -2.548, "structure_is_by_analogy": true}, {"formula": "Tl5Ac3O12", "space_group": "Ia-3d", "share_of_atoms": 0.333, "formation_energy_eV_per_atom": -1.957, "structure_is_from": "Alexandria"}, {"formula": "TlAc3O6", "space_group": "Cmc2_1", "share_of_atoms": 0.167, "formation_energy_eV_per_atom": -3.023, "structure_is_from": "Alexandria"}], "energy_above_that_mixture_meV_per_atom": 126}, "notes_on_the_results": {"notes": ["Through its 6 O, Tl shares faces with 4 Ac, and corners with 2 Tl (Tl–O–Tl 180°), 4 Co and 4 Ac. Through its 5 O, Co shares edges with 4 Ac, and corners with 4 Tl and 4 Ac. Through its 8 O, Ac shares faces with 2 Tl and 4 Ac, edges with 2 Co, and corners with 2 Tl, 2 Co and 4 Ac.", "Occupations of the d shells' natural orbitals, out of 1 for each spin, with U = 2.3 eV on Co: Co, majority 1.00, 0.99 × 4 and minority 1.00, 0.34, 0.22, 0.21 × 2.", "The electrons with a U may settle in several states, and this is the lowest that a search found in this cell."]}, "run_times": {"relaxation_and_ground_state": ["The learned potential PET-OMat, first guess at the structure, which DFT may not use (10 atoms): 12 s on 4 vCPUs (AMD EPYC).", "Our DFT code, r²SCAN+U single point, 16 runs: from 16 s (10 atoms, 36 k-points, light settings) to 2.8 min (10 atoms, 250 k-points, spin-polarised) on 4 vCPUs (Intel Xeon), summing to 13 min.", "Our DFT code, r²SCAN+U single point (20 atoms, 128 k-points, spin-polarised): 35 s on 16 vCPUs (Intel Xeon).", "Our DFT code, r²SCAN+U search for the lowest filling of the orbitals, 2 runs (spin-polarised, light settings): 43 s (20 atoms, 8 k-points) and 49 s (10 atoms, 3×3×3 k-mesh) on 4 vCPUs (Intel Xeon).", "Our DFT code, r²SCAN+U relaxation, 3 runs (10 atoms): from 56 s (72 k-points, 2 steps) to 6.4 min (54 k-points, 16 steps) on 4 vCPUs (Intel Xeon), summing to 10 min.", "Our DFT code, r²SCAN+U relaxation (20 atoms, 45 k-points, spin-polarised, 8 steps): 88 s on 16 vCPUs (Intel Xeon).", "Our DFT code, r²SCAN+U single point with band energies, 2 runs (20 atoms, 128 k-points, spin-polarised): 35 s (bands at 12 k-points) and 70 s (bands at 38 k-points) on 16 vCPUs (Intel Xeon).", "Our DFT code, r²SCAN+U single point with band energies (20 atoms, 24 k-points, bands at 11 k-points, spin-polarised): 83 s on 4 vCPUs (Intel Xeon).", "Our DFT code, r²SCAN+U+SOC single point with band energies (20 atoms, 24 k-points, bands at 11 k-points): 3.9 min on 16 vCPUs (Intel Xeon).", "Together these used 3.8 vCPU-hours."]}}